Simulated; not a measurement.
{"formula": "Nb9O21(PO4)", "space_group": "I-4", "property": "surface energy and band edges", "of": {"face": "(1 1 0)", "terminations": ["O, with Nb at 0.34 Å beneath it as cut", "O, with O at 0.34 Å and Nb at 0.52 Å beneath it as cut"]}, "method": {"name": "r²SCAN on a slab", "program": "dft"}, "notes": ["The cut breaks 11.8 Nb–O (1.97 to 2.30 Å) bonds per nm², for the two new faces together.", "The slab's two sides differ, so its energy and stress are their means, and any pair of numbers is in the order of the terminations.", "The slab is bare and stoichiometric. A learned potential (PET-OMat) chose its cut.", "The remaining notes are on the crystal's structure and ground state.", "The gap in r²SCAN is typically 20 to 30% too narrow, by our tests."], "caution": "Some of these results are doubtful; see the notes after them.", "structure": {"cell": {"a": 15.671, "c": 3.823}, "sites": [["Nb", "2a", 0, 0, 0], ["Nb", "8g", 0.1093, 0.2181, -0.0068], ["Nb", "8g", 0.1131, 0.6709, -0.0036], ["P", "2c", 0, 0.5, 0.25], ["O", "2b", 0, 0, 0.5], ["O", "8g", 0.0106, 0.7198, -0.0097], ["O", "8g", 0.0508, 0.4352, 0.469], ["O", "8g", 0.053, 0.116, -0.0023], ["O", "8g", 0.1128, 0.252, 0.4912], ["O", "8g", 0.1554, 0.3553, -0.0095], ["O", "8g", 0.1753, 0.7799, 0.0175]], "relaxed_in": "r²SCAN", "starting_structure": "a measured one from the Crystallography Open Database", "slab": {"atoms": 70, "thickness_A": 22.2, "surface_cell": {"a": 3.82, "b": 11.24, "gamma": 80.2}}}, "values": {"mean_surface_energy_J_per_m2": null, "ionisation_energy_eV": null, "electron_affinity_eV": null}, "ground_state": {"method": "r²SCAN", "program": "dft", "energy_above_hull_meV_per_atom": 0, "magnetic_order": "none"}, "notes_on_the_results": {"notes": ["As cut, the slab has an electric field inside, from a polar cut or from charge that passes between its sides, and it wasn't relaxed. Another termination of this face needn't have one. Such a field tilts a slab's levels, and makes its energy depend on its thickness. So its figures are unreliable, and none is given as a value."], "on_the_method": {"known_error": "None applies, since it gives no value."}}, "run_times": {"this_property": ["The learned potential PET-OMat, first guess at the structure, which DFT may not use (35 atoms): 13 s on 4 vCPUs (AMD EPYC).", "The learned potential PET-OMat, screening and relaxations of candidate slabs, 7 runs: from 11 s (at most 128 atoms) to 11 min (at most 128 atoms, 7 faces) on 16 vCPUs, summing to 42 min.", "r²SCAN single point, 24 runs: from 16 s (70 atoms, 4 k-points, cell with vacuum) to 13 min (175 atoms, 25 k-points, cell with vacuum) on 16 vCPUs (AMD EPYC), summing to 81 min.", "r²SCAN single point, 5 runs (35 atoms): from 50 s (32 k-points) to 79 s (48 k-points) on 4 vCPUs (AMD EPYC), summing to 5.3 min.", "r²SCAN single point, 2 runs (210 atoms, 25 k-points, cell with vacuum): 9.8 to 10 min each on 32 vCPUs (AMD EPYC).", "r²SCAN relaxation in a fixed cell, 7 runs (cell with vacuum): from 57 s (70 atoms, 10 k-points, 8 steps) to 15 min (175 atoms, 20 k-points, 11 steps) on 16 vCPUs (AMD EPYC), summing to 32 min.", "r²SCAN single point with band energies, 2 runs (cell with vacuum): 2.7 min (105 atoms, 12 k-points, bands at 21 k-points) and 5.0 min (175 atoms, 6 k-points, bands at 15 k-points) on 16 vCPUs (AMD EPYC).", "r²SCAN single point with band energies (35 atoms, 24 k-points, bands at 1 k-point): 30 s on 4 vCPUs (AMD EPYC).", "HSE06 single point with band energies (35 atoms, 24 k-points, bands at 4 k-points): 96 s on 16 vCPUs (AMD EPYC).", "HSE06 single point, 3 runs (cell with vacuum): from 2.0 min (70 atoms, 4 k-points) to 12 min (105 atoms, 6 k-points) on 16 vCPUs (AMD EPYC), summing to 20 min.", "Together these used 60 vCPU-hours.", "These runs were for 10 cuts of its faces together."]}}